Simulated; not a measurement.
{"formula": "Cs2AmBr5", "space_group": "Pnma", "property": "electric field gradients and quadrupole couplings", "method": {"name": "r²SCAN+rVV10", "program": "dft", "known_error": "In our tests on 74 crystals, none a known magnet or with a U, 83 quadrupole couplings lay typically 10% from the measured ones, but small ones can be far off, and in four salts with nearly degenerate d orbitals Fe's Mössbauer splittings were mostly 1.6 to 3 times too large."}, "notes": ["The gradients are for atoms at rest. Vzz is the tensor's principal value of largest size. A coupling is the size of eQVzz/h, for the isotope's tabulated quadrupole moment Q (Stone, IAEA, INDC(NDS)-0833, 2021). A site's number counts its element's sites in the structure's order.", "Spin–orbit coupling is left out, which can move the gradients at and beside Am. In our tests it moved some heavy elements' by next to nothing, and Bi's in Bi₂Se₃ by over half.", "The gradients are those of the magnetic state, whose order, uneven filling of the orbitals or slight distortion can give a site a gradient or an asymmetry that the structure's symmetry forbids. Where it makes a site's atoms differ, the largest is given. An NQR line leaves out the hyperfine field of that order, which would split it.", "The remaining notes are on the crystal's structure and ground state.", "Nearly all the compounds of Am from which the hull is built are copies of like elements' compounds, so a missing competing phase is likelier than usual.", "A partly filled 5f shell has several states in r²SCAN, and a calculation can end in one that is up to 0.1 eV per atom above the lowest, with another gap and another ranking of the magnetic orders. In our tests against measurement, r²SCAN bound trivalent americium too weakly, by about 0.8 eV for each Am atom, and tetravalent by 0.4. So it can make americium divalent where it really isn't.", "The ground state's moments on americium are the spins alone, without the orbital moments that spin–orbit coupling brings. In trivalent americium, the usual kind, the orbital moment cancels the spin, so americium may really have no moment.", "r²SCAN puts the filled 5f levels of americium too high and the empty ones too low, so the real gap may be much wider than r²SCAN's, as it was by 1.5 to 2 eV in our tests of three dioxides.", "r²SCAN+rVV10 can choose the wrong magnetic order, or give one to a crystal that really has none."], "caution": "Some of these results are doubtful; see the notes after them.", "structure": {"cell": {"a": 9.844, "b": 7.936, "c": 16.008}, "sites": [["Cs", "4c", 0.0394, 0.25, 0.203], ["Cs", "4c", 0.3201, 0.25, 0.9184], ["Am", "4c", 0.3075, 0.25, 0.5663], ["Br", "4a", 0, 0, 0], ["Br", "4c", 0.2084, 0.25, 0.3995], ["Br", "4c", 0.4676, 0.25, 0.7105], ["Br", "8d", 0.1441, 0.5163, 0.6202]], "relaxed_in": "r²SCAN+rVV10", "starting_structure": "a guess, made by putting other elements into another crystal's structure, with its cell estimated from like compounds, by learned potentials and a fit to DFT's volumes"}, "values": {"sites": {"Cs1": {"Vzz_1e21_V_per_m2": -2.15, "asymmetry": 0.47, "isotope": "133Cs", "quadrupole_coupling_size_MHz": 0.178, "highest_NQR_line_MHz": 0.037}, "Cs2": {"Vzz_1e21_V_per_m2": -2.85, "asymmetry": 0.43, "isotope": "133Cs", "quadrupole_coupling_size_MHz": 0.237, "highest_NQR_line_MHz": 0.05}, "Am": {"Vzz_1e21_V_per_m2": null}, "Br1": {"Vzz_1e21_V_per_m2": 11.4, "asymmetry": 0.29, "Vzz_axis": "towards a neighbouring Am", "isotope": "79Br", "quadrupole_coupling_size_MHz": 85.3, "highest_NQR_line_MHz": 43.3}, "Br2": {"Vzz_1e21_V_per_m2": 9.68, "asymmetry": 0.37, "Vzz_axis": "towards a neighbouring Am", "isotope": "79Br", "quadrupole_coupling_size_MHz": 72.2, "highest_NQR_line_MHz": 36.9}, "Br3": {"Vzz_1e21_V_per_m2": 6.59, "asymmetry": 0.22, "Vzz_axis": "at 19° to its shortest bond (to Am)", "isotope": "79Br", "quadrupole_coupling_size_MHz": 49.2, "highest_NQR_line_MHz": 24.8}, "Br4": {"Vzz_1e21_V_per_m2": -5.17, "asymmetry": 0.94, "Vzz_axis": "at 81° to its shortest bond (to Am)", "isotope": "79Br", "quadrupole_coupling_size_MHz": 38.6, "highest_NQR_line_MHz": 22.0}}}, "ground_state": {"method": "r²SCAN+rVV10", "program": "dft", "energy_above_hull_meV_per_atom": 21, "magnetic_order": "ferromagnetic", "kind_of_order_is_decided_in_this_method": false}, "notes_on_the_results": {"notes": ["In 10²¹ V/m², Vzz comes out as −5.68 (asymmetry 0.66) at Am. That isn't given as a value, since the f shell may be partly filled, and this calculation can't be relied on for which of its orbitals are filled.", "By Löwdin's projections, Br1's p orbital along the axis of Vzz holds 1.71 electrons, and the two across it 1.81 each on average; Br2's p orbital along the axis of Vzz holds 1.72 electrons, and the two across it 1.82 each on average; Br3's p orbital along the axis of Vzz holds 1.74 electrons, and the two across it 1.80 each on average. These counts move charge from anions to cations, so they compare only between sites with like neighbours, and to about 0.03 electron. In our tests an imbalance of under 0.2 electron followed the gradient poorly.", "Where the asymmetry is near 1, Vzz's sign and axis say little.", "The remaining notes are on the crystal's structure and ground state.", "The crystal lies 21 meV per atom above another structure of this formula, one built by analogy with a form of Cs₂LaBr₅, in space group Pnma too but with its atoms arranged differently.", "The magnetic order is undecided, since the lowest states are too close to rank with confidence.", "The ground state's band edges weren't searched for again with spin–orbit coupling, so its gap with that may be too wide."]}, "run_times": {"this_property": ["r²SCAN+rVV10 single point with electric field gradients (32 atoms, 36 k-points, spin-polarised): 4.9 min on 16 vCPUs (Intel Xeon).", "r²SCAN+rVV10 single point (32 atoms, 36 k-points, spin-polarised): 6.0 min on 16 vCPUs (Intel Xeon).", "Together these used 2.9 vCPU-hours."]}}